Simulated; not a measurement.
{"formula": "CuIn3Sn", "space_group": "C2/m", "property": "optical response and colour of a metal", "method": {"name": "r²SCAN", "program": "dft", "known_error": "In our tests on 21 metals, its reflectance near 633 nm missed the measured one by 4 percentage points in the median, but by 19 to 28 in copper, TiN and AuAl₂, and in an earlier test by 38 in VN."}, "notes": ["The spectrum is that of independent particles, without local fields or spin–orbit coupling. The free electrons' damping isn't calculated, but taken as 0.1 eV. The transitions between bands are smeared by 0.1 eV, and their lifetimes, which would smooth peaks and dips, are left out.", "A reflectance is a flat surface's at normal incidence, and the colour is that of its mirror reflection in daylight. They and ε are means over polarisations. The film is free-standing and has that mean ε, and the sunlight is AM1.5G. The sphere is far smaller than the wavelength, and a value for a range is a mean over photon energy.", "r²SCAN puts the filled d bands of Cu too high, so any transitions from them begin too low, in a true metal by some tenths of an eV.", "The lowest plasmon is taken as the first energy at which ε₁ rises through zero with an ε₂ under 2, or under 5 if that zero is sharp. The strongest peak of energy loss can lie far higher. Over 8 eV ε₁ often grazes zero, so the plasmon can be many eV wide, and another zero could have counted. Its energy hasn't been tested against measurement.", "The remaining notes are on the crystal's structure and ground state.", "r²SCAN puts grey tin, the reference for Sn, about 0.1 eV per atom too far below white tin, the metal (against the real difference in Mehl et al., arXiv:2010.07168). So a metal's formation energy can be about 0.1 eV too high for each Sn atom, as our fit to measured intermetallics also finds, with a wide scatter. That changes its energy above the hull only where elemental Sn is a competing phase."], "caution": "The crystal's structure or ground state is in some doubt; see the notes after the results.", "structure": {"cell": {"a": 21.068, "b": 3.404, "c": 6.535, "beta": 91.16}, "sites": [["Cu", "4i", 0.0543, 0, 0.4235], ["In", "4i", 0.1204, 0, 0.0721], ["In", "4i", 0.2381, 0, 0.7953], ["In", "4i", 0.347, 0, 0.5071], ["Sn", "4i", 0.4696, 0, 0.2408]], "relaxed_in": "r²SCAN", "starting_structure": "a calculated one from the Alexandria database"}, "values": {"unscreened_plasma_energy_of_free_electrons_eV": 6.71, "least_unscreened_plasma_energy_over_polarisations_eV": 6.2, "polarisation_of_plasmon_and_onset": "in the direction in which the crystal conducts best", "lowest_plasmon_eV": 11.6, "interband_onset_eV": null, "reflectance_percent": {"450 nm": 81, "550 nm": 82, "633 nm": 83, "650 nm": 83}, "permittivity_at_633_nm": {"ε1": -32, "ε2": 23}, "interband_ε2": {"0.5 eV": 174, "0.75 eV": 97, "1 eV": 68, "1.25 eV": 54, "1.5 eV": 42, "2 eV": 22, "3 eV": 8.1, "5 eV": 2.6}, "plasmonic_quality_−ε1/ε2_at_633_nm": 1.4, "colour_CIELAB": {"L*": 93, "a*": 0, "b*": 0, "C*": 0}, "sunlight_absorbed_by_an_opaque_piece_percent": 17, "daylight_through_a_10_nm_film_percent": 14, "width_of_hyperbolic_range_eV": 0.0, "absorption_of_a_small_sphere_in_water_um2_per_um3": {"400 to 700 nm": 6.8, "700 to 1350 nm": 1.6}, "mean_interband_ε2_from_800_to_2500_nm": 79}, "ground_state": {"method": "r²SCAN", "program": "dft", "energy_above_hull_meV_per_atom": 92, "magnetic_order": "none"}, "notes_on_the_results": {"notes": ["The free electrons' plasma energy is 6.71 eV (7.1 along b, 6.8 at 8° from c and 6.2 nearly perpendicular to the bc plane). The plasmon is given for light polarised in the direction in which the crystal conducts best. With the transitions between bands, the lowest plasmon lies at 11.60 eV, where that polarisation's ε₁ rises through zero and ε₂, with the free electrons' part, is 0.34.", "For light polarised in the direction in which the crystal conducts best, the ε₂ of the transitions between bands is already over 1 at 0.3 eV, the lowest energy that is looked at, so no onset is given. A clear window, in which it stays under 1 just above the plasmon, is looked for only where the plasmon lies under 5 eV.", "At 633 nm, depending on the polarisation, the reflectance runs from 81 to 85%, a contrast of 5 points by the unrounded values.", "The absorption of a small sphere of it in water has no strong, clear peak between 0.5 and 5 eV, but rises to 110 μm² per μm³ by 5 eV. The sphere's plasmon needs ε₁ near −3.5 and a small ε₂.", "The remaining notes are on the crystal's structure and ground state.", "The crystal's relaxation moved far from the starting structure."]}, "run_times": {"this_property": ["r²SCAN single point with independent-particle optics (10 atoms, 320 k-points, 160-point k-mesh for the optics, 142 bands, k·p interpolation between the k-points): 38 s on 16 vCPUs (AMD EPYC)."]}}